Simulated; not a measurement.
{"material": "amorphous Si₉₅La₅ oxynitride with 79% N", "family": "silicate glasses and oxynitrides", "design": {"base": "Si", "second": "La", "second_percent": 5, "third": null, "third_percent": 0, "fourth": null, "fourth_percent": 0, "nitrogen": 79}, "nominal_atomic_percent": {"La": 2.07, "N": 46.3, "O": 12.31, "Si": 39.32}, "method": "One cell of this glass, which learned potentials quenched from the melt and DFT then relaxed. One cell's values scatter about the glass's. Springs kept the hot anions from pairing. So fast a quench leaves more disorder than a real glass has, and the composition may really crystallise or unmix. VASP then calculated the cells in r²SCAN+rVV10 at one k-point, without spin. A cell counts as relaxed if no force is over 0.15 eV/Å. A learned potential proposes how the ions follow a strain or a field, and directions in which it slides are pinned. That can leave one cell's modulus a fifth too high. The moduli are Voigt's averages, an upper bound. Neighbours are counted within 1.32 times the cation's usual distance to its three nearest anions, and their means are over the cations. The mean bond length averages each kind of bond's median. The formation energy is from the elements' crystals and molecules, whose runs had their own cutoff and k-meshes, with no correction. ε∞ and the Born charges are plain r²SCAN's. The spectrum is VASP's r²SCAN+U, with a U of 3 eV on La's 4f shell, in Dudarev's form. It is of independent electrons on a 2×2×2 mesh, with the empty bands raised by HSE06's shift from r²SCAN+U's levels. Tauc's line is fitted where α is 30,000 to 200,000 per cm, and no gap is given where it ends well below the cells' lowest transitions. The index is at 633 nm, from ε∞ in a finite field, with that spectrum's dispersion.", "check_against_measurements": {"summary": "Against measurements on dense films and bulk glasses of oxides and oxynitrides, this method's mean error, and its root-mean-square error in a change, were: density 1% low and 5% (45 cases); Young's modulus 18% low and 21% (29 cases); index 1% high and 3% (34 cases); dielectric constant κ 3% low and 37% (76 cases); Tauc gap 13% low and 23% (31 cases, and 1 with no value). Over amorphous materials of all sorts, they were 1% high and 2% for 50 bond lengths, and 1% high and 13% for 53 coordination numbers. No formation energy or thermal conductivity was compared. Those cases had no U on La, so the Tauc gap and the index with it haven't been compared with measurements.", "properties": {"density": {"bar": "met", "least_change_taken_as_resolved": "12%"}, "Young's modulus": {"bar": "missed, with an error in a change of 21% (23% among films), against a bar of 11% and 64% for predicting no change", "least_change_taken_as_resolved": "26%"}, "refractive index": {"bar": "missed, with an error in a change of 4.1% among films, against a bar of 3.5% and 19% for predicting no change", "least_change_taken_as_resolved": "7%"}, "dielectric constant κ": {"bar": "missed, with an error in a change of 37% (45% among films), against a bar of 15% and 90% for predicting no change", "least_change_taken_as_resolved": "45%"}, "Tauc gap": {"bar": "missed, with an error in a change of 23%, against a bar of 9% and 39% for predicting no change", "least_change_taken_as_resolved": "26%"}, "mean bond length": {"bar": "missed, with an error in a change of 2.7% among films, against a bar of 2% and 22% for predicting no change", "least_change_taken_as_resolved": "4%"}, "mean coordination number": {"bar": "missed, with an error in a change of 13% (15% among films), against a bar of 10% and 69% for predicting no change", "least_change_taken_as_resolved": "17%"}}}, "atoms_in_the_cell": {"La": 2, "N": 46, "O": 12, "Si": 39}, "density_g_per_cm3": 3.358, "youngs_modulus_gpa": 238.124, "mean_coordination": 4.195, "mean_bond_length_angstrom": 1.798, "formation_energy_ev_per_atom": -1.476, "static_dielectric_constant": 9.056, "refractive_index": 2.004, "tauc_gap_ev": 4.538, "bulk_modulus_gpa": 174.534, "shear_modulus_gpa": 93.557, "electronic_dielectric_constant": 3.908, "hse06_gap_between_levels_at_gamma_ev": 4.303, "failures": [], "structure_from_the_learned_potential": {"cubic_cell_side_angstrom": 10.296, "positions_angstrom": {"La": [[3.502, 1.093, 3.539], [2.278, 2.051, 9.427]], "N": [[4.424, 9.041, 0.3], [8.068, 8.463, 3.363], [3.025, 8.327, 2.2], [5.109, 4.88, 7.576], [9.794, 2.819, 8.201], [1.009, 8.055, 7.353], [5.474, 9.393, 3.214], [6.296, 10.142, 8.931], [2.67, 6.159, 3.756], [5.344, 7.673, 7.999], [4.778, 0.41, 5.741], [1.97, 6.395, 9.28], [0.912, 6.529, 1.493], [2.743, 5.83, 6.554], [8.934, 10.185, 9.648], [0.17, 1.848, 0.494], [9.173, 4.452, 1.156], [9.314, 7.162, 5.556], [6.245, 3.058, 5.623], [8.215, 7.699, 0.867], [0.9, 0.566, 7.943], [9.658, 9.789, 5.036], [4.632, 5.241, 4.836], [1.922, 4.092, 0.783], [0.197, 4.249, 3.235], [8.125, 7.951, 7.978], [4.385, 4.361, 2.144], [8.38, 5.061, 8.976], [6.853, 6.129, 6.054], [7.365, 0.741, 4.345], [5.627, 2.102, 2.949], [8.12, 5.791, 3.454], [6.873, 8.956, 5.864], [6.526, 4.287, 0.978], [0.887, 1.368, 3.276], [0.304, 2.094, 5.536], [3.552, 2.823, 6.338], [8.476, 0.61, 7.124], [4.3, 5.724, 10.145], [2.171, 10.204, 5.23], [3.352, 9.603, 7.993], [1.532, 8.886, 10.007], [7.698, 2.354, 9.86], [5.794, 6.944, 2.072], [4.102, 8.217, 5.444], [2.652, 4.035, 8.575]], "O": [[5.086, 2.057, 0.295], [8.828, 4.496, 6.083], [0.07, 5.772, 7.461], [5.495, 2.064, 8.031], [2.528, 3.377, 3.889], [6.582, 6.445, 9.735], [9.837, 7.213, 9.423], [0.696, 8.023, 3.637], [10.074, 9.731, 1.738], [2.336, 0.484, 1.311], [7.504, 0.014, 1.55], [8.073, 3.114, 3.51]], "Si": [[3.483, 4.274, 7.173], [2.782, 9.254, 0.775], [0.604, 4.739, 1.538], [6.185, 1.591, 9.409], [0.935, 7.272, 10.248], [6.785, 2.357, 4.134], [3.555, 6.569, 5.213], [8.099, 10.226, 5.63], [5.785, 4.744, 5.997], [3.553, 4.678, 3.584], [9.292, 4.401, 7.698], [1.659, 6.443, 7.65], [4.776, 8.329, 1.955], [8.313, 5.841, 5.216], [8.712, 9.392, 0.87], [4.871, 9.108, 8.891], [9.724, 7.429, 7.205], [9.552, 8.293, 4.283], [5.309, 5.503, 1.213], [3.385, 9.695, 6.227], [5.451, 3.074, 1.62], [6.699, 7.613, 6.909], [0.893, 2.948, 4.068], [9.274, 1.664, 9.663], [7.544, 7.129, 2.408], [0.694, 0.53, 4.818], [5.276, 6.1, 8.784], [2.725, 5.016, 9.927], [7.131, 9.926, 3.067], [10.116, 1.547, 7.111], [5.413, 9.254, 4.987], [7.917, 9.814, 8.366], [0.65, 0.824, 1.679], [1.6, 9.391, 8.308], [7.927, 4.039, 0.025], [8.819, 4.348, 2.829], [1.814, 7.224, 2.786], [8.199, 6.811, 9.584], [5.011, 2.057, 6.462]]}}, "structure_relaxed_by_dft": {"cubic_cell_side_angstrom": 10.299, "positions_angstrom": {"La": [[3.508, 1.098, 3.537], [2.291, 2.038, 9.388]], "N": [[4.425, 9.054, 0.3], [8.07, 8.471, 3.369], [3.023, 8.32, 2.193], [5.112, 4.886, 7.58], [9.803, 2.819, 8.202], [1.012, 8.057, 7.359], [5.471, 9.39, 3.217], [6.301, 10.148, 8.938], [2.671, 6.161, 3.757], [5.348, 7.678, 8.005], [4.769, 0.41, 5.738], [1.959, 6.385, 9.286], [0.914, 6.528, 1.495], [2.74, 5.828, 6.563], [8.945, 10.18, 9.654], [0.183, 1.85, 0.489], [9.175, 4.463, 1.155], [9.315, 7.167, 5.564], [6.233, 3.06, 5.612], [8.223, 7.7, 0.868], [0.89, 0.563, 7.944], [9.658, 9.795, 5.042], [4.628, 5.242, 4.846], [1.93, 4.087, 0.79], [0.195, 4.235, 3.233], [8.128, 7.962, 7.983], [4.396, 4.364, 2.152], [8.385, 5.065, 8.976], [6.857, 6.136, 6.052], [7.358, 0.743, 4.349], [5.628, 2.09, 2.936], [8.128, 5.796, 3.456], [6.872, 8.96, 5.864], [6.528, 4.282, 0.976], [0.9, 1.37, 3.274], [0.298, 2.085, 5.534], [3.537, 2.814, 6.352], [8.48, 0.607, 7.13], [4.303, 5.736, 10.153], [2.174, 10.21, 5.218], [3.352, 9.621, 8.007], [1.531, 8.885, 10.008], [7.701, 2.353, 9.85], [5.8, 6.949, 2.066], [4.095, 8.221, 5.457], [2.684, 4.034, 8.593]], "O": [[5.079, 2.061, 0.281], [8.832, 4.498, 6.083], [0.068, 5.769, 7.461], [5.493, 2.06, 8.023], [2.534, 3.379, 3.896], [6.59, 6.44, 9.739], [9.836, 7.216, 9.426], [0.693, 8.021, 3.647], [10.087, 9.74, 1.75], [2.342, 0.489, 1.301], [7.513, 0.012, 1.55], [8.06, 3.121, 3.497]], "Si": [[3.484, 4.275, 7.178], [2.78, 9.256, 0.774], [0.609, 4.738, 1.539], [6.19, 1.591, 9.401], [0.932, 7.272, 10.254], [6.782, 2.352, 4.129], [3.547, 6.57, 5.221], [8.095, 10.232, 5.635], [5.79, 4.749, 6.003], [3.557, 4.683, 3.586], [9.293, 4.397, 7.701], [1.655, 6.441, 7.657], [4.778, 8.335, 1.953], [8.316, 5.846, 5.217], [8.728, 9.392, 0.873], [4.876, 9.116, 8.894], [9.725, 7.439, 7.208], [9.549, 8.297, 4.29], [5.318, 5.505, 1.209], [3.377, 9.706, 6.234], [5.45, 3.072, 1.613], [6.696, 7.619, 6.906], [0.895, 2.947, 4.078], [9.282, 1.659, 9.671], [7.549, 7.135, 2.413], [0.694, 0.523, 4.812], [5.276, 6.106, 8.788], [2.731, 5.018, 9.94], [7.129, 9.933, 3.066], [10.107, 1.544, 7.11], [5.409, 9.255, 4.988], [7.919, 9.82, 8.377], [0.662, 0.831, 1.675], [1.596, 9.394, 8.314], [7.932, 4.043, 0.023], [8.822, 4.351, 2.829], [1.807, 7.225, 2.79], [8.205, 6.812, 9.59], [5.003, 2.056, 6.455]]}}, "run_times": ["melt and quench on the learned potential PET-MAD-S 1.6 (with VASP's single points, to correct its pressure), 6 runs (99 to 104 atoms): 6,008 to 6,578 s each on 4 vCPUs (AMD EPYC).", "r²SCAN+rVV10 relaxation in VASP, 6 runs (99 to 104 atoms): 355 to 676 s each on 16 vCPUs (AMD EPYC).", "r²SCAN response to a field in VASP, 4 runs (99 to 104 atoms): 1,118 to 1,531 s each on 16 vCPUs (AMD EPYC).", "r²SCAN+rVV10 force constants in VASP, 4 runs (99 to 104 atoms): 420 to 1,091 s each on 16 vCPUs (AMD EPYC).", "r²SCAN+rVV10 elastic constants in VASP, 6 runs (99 to 104 atoms): 657 to 1,403 s each on 16 vCPUs (AMD EPYC).", "HSE06 levels in VASP, 4 runs (99 to 104 atoms): 90 to 157 s each on 16 vCPUs (AMD EPYC, Intel Xeon).", "r²SCAN+U levels in VASP, 4 runs (99 to 104 atoms): 103 to 160 s each on 4 vCPUs (AMD EPYC).", "r²SCAN+U optical spectrum in VASP, 4 runs (99 to 104 atoms): 324 to 725 s each on 16 vCPUs (AMD EPYC, Intel Xeon)."]}